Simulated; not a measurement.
{"formula": "K3LuP2", "space_group": "Ibam", "property": "orbital make-up of the electronic states", "method": {"name": "r²SCAN+rVV10, with Löwdin's projections of the states", "program": "our DFT code", "known_error": "In our tests on 61 crystals, our DFT code and VASP agreed within 0.05 eV on a centre and 1 point on a share nine times in ten, but another choice of orbitals often changes a share by 10 to 60% of itself, and typically moves a centre by 0.1 eV, or by 0.3 for an early metal's d and 0.7 for a metal's p."}, "notes": ["Our DFT code projects the states on free atoms' orbitals, made orthogonal by Löwdin's method, and our own script averages over energy, so counts and shares are approximate.", "A shell's centre is the mean energy of the middle 80% of its filled states, over all its element's atoms, and its marks are the means around their 10% and 90% points. Its count includes its share of the bonds, so a formally empty shell has one too.", "Energies are from the valence-band top, and states are counted down to −12 eV, or −17 for K 3p, Lu 5d and P 3p. A shell may have gaps between its marks, so its centre is a mean and needn't be a level. Weight in a distant band can pull a mark far out, and the centre too.", "The shares of the highest filled and the lowest empty state are means over any states that are degenerate with them. Those within 0.3 eV can differ, since a flatter band nearby can outweigh that state.", "The d shell of Lu is wide enough to take in part of the neighbours' states, so its weight in the filled states can be too high.", "r²SCAN puts Lu's filled 4f levels too high, so their centre is too shallow.", "These states are calculated without spin–orbit coupling, which would split Lu 4f.", "The remaining notes are on the crystal's structure and ground state.", "The gap in r²SCAN+rVV10 is typically 20 to 30% too narrow, by our tests."], "caution": "Some of these results are doubtful; see the notes after them.", "values": {"filled_shells": {"K 3p": {"electrons_per_atom": 6.0, "centre_eV": -14.57, "lower_mark_eV": -14.7, "upper_mark_eV": -14.2}, "Lu 5d": {"electrons_per_atom": 2.0, "centre_eV": null, "lower_mark_eV": null, "upper_mark_eV": -0.6}, "Lu 4f": {"electrons_per_atom": 14.0, "centre_eV": -3.96, "lower_mark_eV": -4.0, "upper_mark_eV": -3.9}, "P 3p": {"electrons_per_atom": 4.4, "centre_eV": -1.01, "lower_mark_eV": -2.1, "upper_mark_eV": -0.5}}, "shares_within_0.3_eV_of_the_valence_band_top_percent": {"P 3p": 90, "Lu 5d": 3, "Lu 4f": 1, "the rest": 6}, "shares_within_0.3_eV_of_the_conduction_band_bottom_percent": {"Lu 5d": 4, "P 3p": 3, "the rest": 92}, "shares_of_the_highest_filled_state_percent": {"P 3p": 94, "Lu 5d": 1, "Lu 4f": 1, "the rest": 5}, "shares_of_the_lowest_empty_state_percent": {"P 3p": 1, "Lu 5d": 1, "the rest": 98}}, "structure": {"cell": {"a": 7.707, "b": 14.778, "c": 6.886}, "sites": [["K", "4a", 0, 0, 0.25], ["K", "8j", 0.2102, 0.3088, 0], ["Lu", "4b", 0.5, 0, 0.25], ["P", "8j", 0.1907, 0.5972, 0]], "relaxed_in": "r²SCAN+rVV10", "starting_structure": "a calculated one from the Open Quantum Materials Database"}, "ground_state": {"method": "r²SCAN+rVV10", "program": "our DFT code", "energy_above_hull_meV_per_atom": 21, "magnetic_order": "none"}, "notes_on_the_results": {"notes": ["Part of Lu 5d lies far down, among the s bands, which pull its lower mark down to −8.5 eV, and can pull its centre too, which comes out at −2.05 eV, so neither is given as a value.", "The highest energy at which K 3p holds most of the states is −14.09 eV, and the next band begins 4.95 eV above that.", "The rest of the states lies in shells that aren't named, such as most elements' outer s, or in no orbital, as between the atoms. At the conduction-band bottom it is so large that the named shells are a poor description. Most metals' empty p shells aren't projected on, so their neighbours' counts and shares take in part of that weight."]}, "run_times": {"this_property": ["Our DFT code, r²SCAN+rVV10 single point with density of states (12 atoms, 4×4×4 k-mesh, 9×9×9 k-mesh for the density of states): 43 s on 16 vCPUs (Intel Xeon)."]}}